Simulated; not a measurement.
{"formula": "KPbBiCl6", "space_group": "P-31c", "property": "refractive index and optical absorption", "method": {"name": "r²SCAN with spin–orbit coupling, by independent particles, with the shift that would give HSE06's gap without the coupling, and without excitons, local fields or phonons", "program": "dft", "known_error": "In our tests it missed 15 measured gaps of compounds of Tl, Pb or Bi by 0.4 eV on average, mostly too low, and eight refractive indices were 4% too high."}, "notes": ["Each transition is smeared by 0.1 eV, which limits how well an onset is placed.", "In our tests on five halides of Tl or Pb, HSE06's gap with the coupling was 0.4 to 1.0 eV narrower than the measured one.", "The remaining notes are on the crystal's structure and ground state.", "Without spin–orbit coupling, the gap in r²SCAN+rVV10 of a compound of Pb, Bi or Po can be far wider than the real one, as it is in PbTe and Bi₂Te₃.", "With spin–orbit coupling a gap in r²SCAN+rVV10 is usually too narrow, so it needn't be nearer the real one than the gap without."], "structure": {"cell": {"a": 7.292, "c": 12.729}, "sites": [["K", "2b", 0, 0, 0], ["Pb", "2c", "1/3", "2/3", 0.25], ["Bi", "2d", "2/3", "1/3", 0.25], ["Cl", "12i", 0.0181, 0.3712, 0.6273]], "relaxed_in": "r²SCAN+rVV10", "starting_structure": "a calculated one from the Alexandria database"}, "values": {"refractive_index_at_long_wavelengths": 1.93, "electronic_permittivity": 3.73, "refractive_index_at_589_nm": 2.01, "refractive_index_at_589_nm_by_polarisation": {"across c": 2.03, "along c": 1.98}, "birefringence_at_long_wavelengths": 0.046, "birefringence_at_589_nm": 0.053, "abbe_number": 15, "onset_of_direct_absorption_at_1_per_μm_eV": 3.62, "onset_above_band_gap_eV": 0.21, "onset_of_direct_absorption_at_10_per_μm_eV": 3.84, "direct_absorption_at_589_nm_per_μm": 0, "efficiency_of_an_ideal_solar_cell_0.5_μm_thick_by_direct_absorption_percent": 0.9}, "ground_state": {"method": "r²SCAN+rVV10", "program": "dft", "energy_above_hull_meV_per_atom": 50, "magnetic_order": "none"}, "notes_on_the_results": {"notes": ["Every transition is moved up by 0.51 eV, which without the coupling would make the least direct gap 4.26 eV, as in HSE06. The coupling narrows r²SCAN's least direct gap by 0.86 eV, to 2.90 eV, which the shift makes 3.40 eV. It narrows r²SCAN's band gap by 0.86 eV, and the same change turns the 4.26 eV in HSE06 into 3.40 eV.", "The polarisations' onsets lie close together: their spread, from where one reaches 1 per μm to where all do, is 0.03 eV.", "Up to 10 eV, the mean ε₂, smoothed by 0.1 eV, has peaks of 3.5 at 4.0 eV, 4.2 at 5.2 eV, 5.7 at 5.9 eV and 5.1 at 6.8 eV.", "Without the coupling, by the same functional and shift, absorption would reach 1 per μm at 4.61 eV, which is 0.35 eV above its band gap of 4.26 eV; the spread between polarisations would be 0.18 eV; the index at 589 nm would be 1.95; the Abbe number would be 21.2; a film's efficiency would be 0.0%."]}, "run_times": {"this_property": ["r²SCAN single point, 2 runs (18 atoms): 14 s (75 k-points) and 20 s (32 k-points) on 4 vCPUs.", "r²SCAN single point with band energies (18 atoms, 32 k-points, bands at 24 k-points): 12 s on 16 vCPUs (Intel Xeon).", "r²SCAN single point with band energies (18 atoms, 32 k-points, bands at 3 k-points): 12 s on 4 vCPUs (Intel Xeon).", "HSE06 single point with band energies (18 atoms, 12 k-points, bands at 2 k-points): 28 s on 16 vCPUs (Intel Xeon).", "r²SCAN+SOC single point with band energies (18 atoms, 32 k-points, with a search for the band edges over many further k-points): 13 s on 16 vCPUs (AMD EPYC).", "r²SCAN+SOC single point with independent-particle optics (18 atoms, 48 k-points, 1,296-point k-mesh for the optics, 362 bands): 13 min on 16 vCPUs (AMD EPYC).", "r²SCAN single point with independent-particle optics (18 atoms, 48 k-points, 1,296-point k-mesh for the optics, 181 bands): 63 s on 16 vCPUs (AMD EPYC).", "r²SCAN single point with independent-particle optics (18 atoms, 48 k-points, 181 bands, k·p interpolation between the k-points): 86 s on 4 vCPUs (Intel Xeon).", "Together these used 4.2 vCPU-hours."]}}